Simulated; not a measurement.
{"formula": "Ba6Cu11F34", "space_group": "P-1", "property": "magnetic ground state among collinear orders", "method": {"name": "r²SCAN+U (U = 3 eV on Cu)", "program": "dft", "known_error": "It can choose the wrong order, or give one to a crystal that really has none, and on three antiferromagnets of divalent Cu in our tests, r²SCAN with a U made the strongest coupling 1.3 to 1.9 times the measured one. Its competing phases and elements may have used one too. Put on one zero, their energies agreed within 0.13 meV per atom in nine of ten, but about one magnetic run in fifty ended in another state."}, "notes": ["The moments are spins alone, and a site's is that within a sphere whose radius is about 0.4 of its atom's shortest bond.", "A label such as Cu1 counts that element's sites, in the structure's order.", "In our tests on five chlorides and bromides, the gap in r²SCAN with a U was up to 1.5 eV too narrow. We have tested no fluoride, whose gap may be several eV too narrow."], "caution": "Some of these results are doubtful; see the notes after them.", "values": {"magnetic_order": "antiferromagnetic", "kind_of_order_is_decided_in_this_method": true, "net_moment_μB_per_formula_unit": 0.0, "site_moments_μB": {"Cu1": [0.8, -0.8], "Cu2": [0.8, -0.8], "Cu3": [0.79, -0.79], "Cu4": [0.8, -0.8], "Cu5": [0.79, -0.79], "Cu6": [0.79, -0.79], "F3": [0.05, -0.05], "F5": [0.05, -0.05], "F6": [0.05, -0.05], "F7": [0.05, -0.05], "F8": [0.05, -0.05], "F9": [0.05, -0.05], "F10": [0.06, -0.06], "F13": [0.05, -0.05], "F14": [0.05, -0.05], "F15": [0.06, -0.06], "F16": [0.06, -0.06], "F17": [0.05, -0.05]}, "list_of_orders": [{"order": "the ground state's order (spins opposed in all of the Cu2–Cu6 pairs at 3.01 Å, all of the Cu3–Cu6 pairs at 3.02 Å, none of the Cu2–Cu4 pairs at 3.55 Å, all at 3.57 Å, all of the Cu4–Cu6 pairs at 3.57 Å, all of the Cu4–Cu5 pairs at 3.65 Å, all of the Cu3–Cu5 pairs at 3.76 Å and none of the Cu2–Cu3 pairs at 4.04 Å)", "energy_meV_per_magnetic_atom": -6.6}, {"order": "spins opposed in none of the Cu2–Cu6 pairs at 3.01 Å, all of the Cu3–Cu6 pairs at 3.02 Å, all of the Cu2–Cu4 pairs at 3.55 Å, all at 3.57 Å, all of the Cu4–Cu6 pairs at 3.57 Å, all of the Cu4–Cu5 pairs at 3.65 Å, all of the Cu3–Cu5 pairs at 3.76 Å and none of the Cu2–Cu3 pairs at 4.04 Å", "energy_meV_per_magnetic_atom": -6.0}, {"order": "spins opposed in all of the Cu2–Cu6 pairs at 3.01 Å, all of the Cu3–Cu6 pairs at 3.02 Å, none of the Cu2–Cu4 pairs at 3.55 Å, none at 3.57 Å, all of the Cu4–Cu6 pairs at 3.57 Å, all of the Cu4–Cu5 pairs at 3.65 Å, all of the Cu3–Cu5 pairs at 3.76 Å and all of the Cu2–Cu3 pairs at 4.04 Å", "energy_meV_per_magnetic_atom": -5.4}, {"order": "spins opposed in none of the Cu2–Cu6 pairs at 3.01 Å, all of the Cu3–Cu6 pairs at 3.02 Å, all of the Cu2–Cu4 pairs at 3.55 Å, all at 3.57 Å, all of the Cu4–Cu6 pairs at 3.57 Å, all of the Cu4–Cu5 pairs at 3.65 Å, all of the Cu3–Cu5 pairs at 3.76 Å and all of the Cu2–Cu3 pairs at 4.04 Å", "energy_meV_per_magnetic_atom": -4.6}, {"order": "parallel spins", "energy_meV_per_magnetic_atom": 0}]}, "structure": {"cell": {"a": 7.455, "b": 9.992, "c": 10.24, "alpha": 83.01, "beta": 73.76, "gamma": 70.32}, "sites": [["Ba", "2i", 0.2058, 0.6368, 0.8495], ["Ba", "2i", 0.3253, 0.3465, 0.5264], ["Ba", "2i", 0.3627, 0.0926, 0.2177], ["Cu", "1a", 0, 0, 0], ["Cu", "2i", 0.1008, 0.7484, 0.5216], ["Cu", "2i", 0.1882, 0.4848, 0.2061], ["Cu", "2i", 0.1869, 0.0096, 0.683], ["Cu", "2i", 0.2639, 0.256, 0.8815], ["Cu", "2i", 0.3004, 0.7451, 0.2222], ["F", "2i", 0.0521, 0.8745, 0.199], ["F", "2i", 0.0543, 0.8713, 0.6711], ["F", "2i", 0.0734, 0.3477, 0.3016], ["F", "2i", 0.0775, 0.397, 0.7937], ["F", "2i", 0.1098, 0.1363, 0.0376], ["F", "2i", 0.1211, 0.6015, 0.403], ["F", "2i", 0.1507, 0.1457, 0.5082], ["F", "2i", 0.1881, 0.3896, 0.0196], ["F", "2i", 0.2427, 0.8967, 0.8807], ["F", "2i", 0.2788, 0.8567, 0.3642], ["F", "2i", 0.3011, 0.6195, 0.0939], ["F", "2i", 0.3272, 0.1364, 0.7311], ["F", "2i", 0.3254, 0.6185, 0.5743], ["F", "2i", 0.4281, 0.358, 0.2366], ["F", "2i", 0.4357, 0.8874, 0.604], ["F", "2i", 0.4593, 0.3826, 0.7458], ["F", "2i", 0.5021, 0.1415, 0.9326]], "relaxed_in": "r²SCAN+U (U = 3 eV on Cu)", "starting_structure": "a measured one from the Crystallography Open Database"}, "ground_state": {"method": "r²SCAN+U", "program": "dft", "energy_above_hull_meV_per_atom": 0}, "notes_on_the_results": {"notes": ["By their coarse meshes of k-points, the list's energies can be several meV off.", "Spins are opposed in all of the Cu2–Cu6 pairs at 3.01 Å and in all of the Cu3–Cu6 pairs at 3.02 Å. The pairs that F bridges at over 140° are Cu–F–Cu at 3.76 Å (151°), all opposed; and Cu–F–Cu at 4.04 to 4.19 Å (157 to 159°), all parallel.", "This is the lowest state found from 48 collinear starts. The list's distances and energies, per Cu, are from rougher runs with fewer k-points, on the structure relaxed from parallel spins. With the full k-points, and relaxed only where that promised a gain, this state lies 6.6 meV per Cu below parallel spins. Relaxing this order promised next to no gain, so its structure is the one to which the parallel start relaxed. The list leaves out further states, from −5.3 up.", "The electrons with a U may settle in several states, and this is the lowest that a search found in this cell."]}}